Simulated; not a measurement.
{"formula": "NpI2Cl3", "space_group": "Imm2", "property": "orbital make-up of the electronic states", "method": {"name": "r²SCAN+rVV10, with Löwdin's projections of the states", "program": "our DFT code", "known_error": "In our tests on 61 crystals, our DFT code and VASP agreed within 0.05 eV on a centre and 1 point on a share nine times in ten, but another choice of orbitals often changes a share by 10 to 60% of itself, and typically moves a centre by 0.1 eV, or by 0.3 for an early metal's d and 0.7 for a metal's p."}, "notes": ["Our DFT code projects the states on free atoms' orbitals, made orthogonal by Löwdin's method, and our own script averages over energy, so counts and shares are approximate.", "A shell's centre is the mean energy of the middle 80% of its filled states, over all its element's atoms, and its marks are the means around their 10% and 90% points. Its count includes its share of the bonds, so a formally empty shell has one too.", "Energies are from the valence-band top, and states are counted down to −12 eV, or −17 for Np 6d, I 5p and Cl 3p. A shell may have gaps between its marks, so its centre is a mean and needn't be a level. Weight in a distant band can pull a mark far out, and the centre too.", "In reality the 5f states of Np are much changed by spin–orbit coupling and by correlation, which are left out, so their figures are only a rough guide.", "The shares of the highest filled and the lowest empty state are means over any states that are degenerate with them. Those within 0.3 eV can differ, since a flatter band nearby can outweigh that state.", "The rest of the states lies in shells that aren't named, such as most elements' outer s, or in no orbital, as between the atoms. Most metals' empty p shells aren't projected on, so their neighbours' counts and shares take in part of that weight.", "The d shell of Np is wide enough to take in part of the neighbours' states, so its weight in the filled states can be too high.", "These states are calculated without spin–orbit coupling, which would split I 5p.", "The remaining notes are on the crystal's structure and ground state.", "A partly filled 5f shell has several states in r²SCAN, and a calculation can end in one that is up to 0.1 eV per atom above the lowest, with another gap and another ranking of the magnetic orders.", "The ground state's moments on neptunium are the spins alone, without the orbital moments that spin–orbit coupling brings. The real moments on neptunium, and their order, may be quite different, or they may vanish.", "r²SCAN puts the filled 5f levels of neptunium too high and the empty ones too low, so the real gap may be much wider than r²SCAN's, as it was by 1.5 to 2 eV in our tests of three dioxides.", "r²SCAN+rVV10 can choose the wrong magnetic order, or give one to a crystal that really has none."], "structure": {"cell": {"a": 5.36, "b": 7.674, "c": 12.971}, "sites": [["Np", "2a", 0, 0, 0], ["I", "4d", 0, 0.2552, 0.162], ["Cl", "2b", 0, 0.5, 0.4965], ["Cl", "4d", 0, 0.236, 0.8709]], "relaxed_in": "r²SCAN+rVV10", "starting_structure": "a calculated one from the Alexandria database"}, "values": {"filled_shells": {"Np 6d": {"electrons_per_atom": 2.4, "centre_eV": null, "lower_mark_eV": null, "upper_mark_eV": -1.4}, "Np 5f": {"electrons_per_atom": 3.9, "centre_eV": -1.34, "lower_mark_eV": -2.8, "upper_mark_eV": -0.6}, "I 5p": {"electrons_per_atom": 5.0, "centre_eV": -1.25, "lower_mark_eV": -2.7, "upper_mark_eV": -0.4}, "Cl 3p": {"electrons_per_atom": 5.2, "centre_eV": -2.79, "lower_mark_eV": -3.7, "upper_mark_eV": -1.7}}, "shares_within_0.3_eV_of_the_valence_band_top_percent": {"I 5p": 73, "Np 5f": 14, "Cl 3p": 11, "Np 6d": 1, "the rest": 1}, "shares_within_0.3_eV_of_the_conduction_band_bottom_percent": {"Np 5f": 65, "I 5p": 23, "Cl 3p": 11, "the rest": 1}, "shares_of_the_highest_filled_state_percent": {"I 5p": 70, "Np 5f": 17, "Cl 3p": 12, "the rest": 1}, "shares_of_the_lowest_empty_state_percent": {"Np 5f": 83, "I 5p": 11, "Cl 3p": 6, "the rest": 1}}, "ground_state": {"method": "r²SCAN+rVV10", "program": "our DFT code", "energy_above_hull_meV_per_atom": 314, "magnetic_order": "antiferromagnetic"}, "notes_on_the_results": {"notes": ["Part of Np 6d lies far down, among the s bands, which pull its lower mark down to −14.4 eV, and can pull its centre too, which comes out at −4.71 eV, so neither is given as a value."]}, "run_times": {"this_property": ["Our DFT code, r²SCAN+rVV10 single point with density of states (12 atoms, 4×4×4 k-mesh, 448-point k-mesh for the density of states, spin-polarised): 3.0 min on 16 vCPUs (Intel Xeon)."]}}